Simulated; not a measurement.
{"formula": "ZnNiP2O7", "space_group": "P2_1/c", "property": "dielectric response", "method": {"name": "r²SCAN+U (U = 2.4 eV on Ni) finite displacements for the vibrations and the Born charges, by forces and Berry phases, and HSE06 perturbation theory for the electronic permittivity, at 0 K, in its magnetic order", "program": "dft", "known_error": "In our tests of this method on magnetic insulators in which HSE06 gave a value, most of them with a U, the electronic permittivity was typically 5% from the measured one (12 crystals, whose mean errors reached 10%), and the static one typically 7% (15, many measured at room temperature, whose mean errors reached 21%)."}, "notes": ["Perturbation theory here doesn't take r²SCAN with spin, so the electronic permittivity is HSE06's, on the same structure.", "The indices and the reflectance, at normal incidence, hold well below the gap and above the vibrations, and the polarisability is by Clausius and Mossotti's relation. A single permittivity is a mean over directions, and the single index and the reflectance follow from the mean electronic permittivity. The principal indices are listed lowest first, and the birefringence is their spread.", "Tensors have x along a and y in the plane of a and b, and a Born tensor is that of the atom at its site's listed position, with a row for each direction of the field. An element's sites are numbered in the structure's order.", "The listed frequencies are harmonic, at Γ and transverse, with each degenerate set given once. Stability away from Γ wasn't calculated.", "The remaining notes are on the crystal's structure and ground state.", "In our tests on oxides of divalent Mn or Ni, the gap in r²SCAN with a U was mostly too narrow, by up to 1.8 eV.", "r²SCAN+U can choose the wrong magnetic order, or give one to a crystal that really has none."], "structure": {"cell": {"a": 6.955, "b": 8.29, "c": 9.008, "beta": 113.64}, "sites": [["Zn", "4e", 0.1956, 0.0559, 0.3187], ["Ni", "4e", 0.2709, 0.075, 0.8911], ["P", "4e", 0.0291, 0.726, 0.9676], ["P", "4e", 0.4403, 0.7297, 0.2589], ["O", "4e", 0.0225, 0.0905, 0.6573], ["O", "4e", 0.0552, 0.6106, 0.4], ["O", "4e", 0.1276, 0.2347, 0.4525], ["O", "4e", 0.2466, 0.6689, 0.1009], ["O", "4e", 0.3812, 0.2392, 0.2989], ["O", "4e", 0.3894, 0.613, 0.8164], ["O", "4e", 0.4786, 0.5921, 0.3802]], "relaxed_in": "r²SCAN+U (U = 2.4 eV on Ni)", "starting_structure": "a calculated one from the Materials Project"}, "values": {"static_permittivity": 7.48, "electronic_permittivity": 2.96, "ionic_permittivity": 4.52, "refractive_index": 1.72, "principal_refractive_indices": [1.706, 1.727, 1.731], "birefringence": 0.025, "reflectance_below_the_gap": 0.07, "electronic_polarisability_Å3_per_formula_unit": 11.2, "static_permittivity_tensor": [[7.1, 0, 0.24], [0, 6.8, 0], [0.24, 0, 8.56]], "electronic_permittivity_tensor": [[3.0, 0, 0], [0, 2.98, 0], [0, 0, 2.91]], "born_charges_e": [{"site": "Zn", "mean": 2.37, "tensor": [[2.49, 0.01, -0.13], [-0.03, 2.63, -0.06], [-0.17, 0.02, 1.99]]}, {"site": "Ni", "mean": 2.29, "tensor": [[2.3, 0.01, 0.13], [-0.05, 2.35, -0.06], [0.11, 0.01, 2.22]]}, {"site": "P1", "mean": 3.84, "tensor": [[3.83, -0.18, -0.07], [0.11, 3.66, 0.06], [-0.01, -0.2, 4.04]]}, {"site": "P2", "mean": 3.84, "tensor": [[4.04, 0.02, 0.08], [-0.13, 3.58, -0.25], [0.15, -0.11, 3.91]]}, {"site": "O1", "mean": -1.76, "tensor": [[-1.36, -0.25, -0.01], [-0.25, -1.94, 0.61], [0.02, 0.67, -1.98]]}, {"site": "O2", "mean": -1.75, "tensor": [[-1.44, 0.46, 0.02], [0.47, -2.2, -0.49], [0.02, -0.59, -1.6]]}, {"site": "O3", "mean": -1.77, "tensor": [[-2.33, -0.16, 0.67], [-0.11, -1.45, -0.06], [0.68, -0.07, -1.53]]}, {"site": "O4", "mean": -1.92, "tensor": [[-1.94, 0.02, -1.26], [0.03, -1.1, -0.01], [-1.22, -0.03, -2.73]]}, {"site": "O5", "mean": -1.79, "tensor": [[-2.67, 0.02, 0.47], [0.07, -1.44, -0.17], [0.32, -0.16, -1.26]]}, {"site": "O6", "mean": -1.63, "tensor": [[-1.54, -0.59, 0.15], [-0.6, -2.18, 0.23], [0.14, 0.28, -1.17]]}, {"site": "O7", "mean": -1.73, "tensor": [[-1.38, -0.31, -0.04], [-0.32, -1.92, 0.65], [-0.04, 0.75, -1.9]]}], "infrared_active_frequencies_cm-1": [101, 109, 110, 132, 138, 138, 154, 164, 164, 174, 175, 182, 197, 219, 224, 225, 227, 235, 240, 248, 269, 273, 279, 288, 299, 320, 350, 360, 368, 393, 408, 413, 418, 448, 461, 487, 490, 515, 523, 540, 549, 553, 561, 568, 582, 595, 603, 727, 743, 935, 948, 1031, 1031, 1047, 1048, 1057, 1063, 1086, 1087, 1103, 1140, 1170, 1197], "permittivity_that_each_adds": [0.02, 0.0, 0.44, 0.07, 0.05, 0.01, 0.04, 0.08, 0.07, 0.12, 0.21, 0.04, 0.25, 0.22, 0.38, 0.0, 0.18, 0.0, 0.2, 0.01, 0.03, 0.11, 0.01, 0.28, 0.0, 0.12, 0.1, 0.01, 0.0, 0.0, 0.04, 0.02, 0.02, 0.02, 0.0, 0.01, 0.0, 0.02, 0.22, 0.0, 0.0, 0.25, 0.02, 0.0, 0.0, 0.05, 0.0, 0.02, 0.0, 0.17, 0.0, 0.03, 0.01, 0.22, 0.12, 0.0, 0.05, 0.01, 0.01, 0.0, 0.0, 0.07, 0.02], "other_optical_frequencies_cm-1": [70, 101, 103, 119, 121, 134, 138, 141, 156, 162, 165, 180, 187, 193, 198, 201, 201, 224, 226, 229, 235, 242, 262, 268, 283, 294, 297, 309, 332, 347, 362, 372, 382, 413, 420, 423, 437, 450, 483, 488, 518, 522, 522, 554, 556, 568, 575, 588, 600, 617, 733, 734, 943, 954, 1034, 1040, 1055, 1061, 1062, 1077, 1079, 1084, 1105, 1155, 1176, 1229], "highest_polar_longitudinal_frequency_cm-1": 1244}, "ground_state": {"method": "r²SCAN+U", "program": "dft", "energy_above_hull_meV_per_atom": 0, "magnetic_order": "antiferromagnetic"}, "notes_on_the_results": {"notes": ["Of the 4.52 that the ions add to the mean permittivity, 0.44 comes from the vibration at 110 cm⁻¹ (kinetic energy 56% O, 28% Zn and 13% P) and 0.38 from that at 224 cm⁻¹ (66% O and 23% Ni). The polar vibrations' mean frequency, weighted by what each adds and taken over inverse squares, is 212 cm⁻¹.", "The lowest optical vibration's kinetic energy is 45% O, 33% Zn and 13% P, and the highest one's 59% O and 41% P.", "The structure's symmetry forbids piezoelectricity.", "For comparison, the crystal was relaxed again and calculated wholly in PBEsol, with a U of 6.2 eV on Ni. Its volume there is 0.3% larger. Its gap on the k-mesh is then 3.93 eV. That gives a mean electronic permittivity of 3.28 and a static one of 8.05, with the lowest vibration at 69 cm⁻¹. That relaxation, and any run in PBEsol with phonons or Berry phases, count in this record's times, but not in its values."]}, "run_times": {"this_property": ["r²SCAN+U finite-difference Γ-point phonons with their ground state (88 atoms, 12 k-points, spin-polarised): 64 min on 16 vCPUs (Intel Xeon).", "r²SCAN+U single point with Berry-phase polarisation, 67 runs (88 atoms, 18 k-points, spin-polarised): 26 s to 3.5 min each on 16 vCPUs, summing to 2.0 h.", "HSE06 single point (88 atoms, 4 k-points, spin-polarised): 90 s on 16 vCPUs (Intel Xeon).", "HSE06 DFPT permittivity and Born charges with their ground state (88 atoms, 4 k-points, further k-points of its own for the field's response, spin-polarised): 29 min on 32 vCPUs (Intel Xeon).", "PBEsol+U single point, 2 runs (88 atoms, spin-polarised): 39 s (12 k-points) and 2.1 min (48 k-points) on 4 vCPUs.", "PBEsol+U relaxation (88 atoms, 12 k-points, spin-polarised, 6 steps): 5 s on one H100 GPU.", "PBEsol+U single point with band energies, 2 runs (88 atoms, 48 k-points, spin-polarised): 6 s (bands at 27 k-points) and 6 s (bands at 45 k-points) on one H100 GPU.", "PBEsol+U DFPT Γ-point phonons, permittivity and Born charges with their ground state (88 atoms, 12 k-points, further k-points of its own for the field's response, spin-polarised): 52 min on 16 vCPUs (AMD EPYC).", "Together these used 79 vCPU-hours and 17 s of an H100."]}}